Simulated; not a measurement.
{"formula": "Ni2VGa", "space_group": "Fm-3m", "property": "magnetic order and moments", "units": {"net spin moment": "μB per formula unit", "spin moment of Ni": "μB", "spin moment of V": "μB"}, "notes": ["An atom's calculated moment is the spin within a sphere whose radius is about 0.4 of its shortest bond. That isn't what is measured: in an ionic crystal it leaves out part of the ion's spin, a tenth in one test. So no difference from a measured moment is worked out.", "The measured volume is a single paper's, mostly at room temperature, and other papers' can differ from it by 1 or 2%.", "A ground state's magnetic order is among collinear orders.", "A ground state's net spin moment is of the spins alone.", "A ground state's spin moment of Ni is of the spin within an atomic sphere.", "A ground state's spin moment of V is of the spin within an atomic sphere.", "A hybrid's magnetic order is among a few collinear orders from r²SCAN's search.", "The starting structure is a measured one from the Crystallography Open Database, with 4 atoms in the primitive cell.", "Each ground state has the lowest of a few collinear magnetic orders, which needn't be the real crystal's.", "A method without structure_from relaxed the crystal itself. Its time sums all of its runs on this crystal, with any search of magnetic orders. A method with structure_from starts from that ground state, whose runs its time leaves out, and so does one with relaxed_again_from, which then relaxes the crystal by its own method. Runs on elements and free atoms, which many crystals share, are mostly left out too. Machines differ, so like runs' times can differ severalfold. K-points are counted before symmetry."], "calculated": {"the local density approximation": [{"method": "LDA", "program": "our DFT code", "values": {"magnetic order": "none", "net spin moment": 0.0, "spin moment of Ni": 0.0, "spin moment of V": 0.0}, "volume_above_measured_percent": -7.2, "vCPU_hours": 0.16, "longest_run": "Our DFT code, LDA single point (8 atoms, 512 k-points, spin-polarised, light settings): 16 s on 4 vCPUs (Intel Xeon)"}], "GGAs": [{"method": "AM05", "program": "VASP 6.6.1", "values": {"magnetic order": "none", "net spin moment": 0.0, "spin moment of Ni": 0.0, "spin moment of V": 0.0}, "volume_above_measured_percent": -4.4}, {"method": "BLYP", "program": "our DFT code", "values": {"magnetic order": "none", "net spin moment": 0.0, "spin moment of Ni": 0.0, "spin moment of V": 0.0}, "volume_above_measured_percent": 4.3, "vCPU_hours": 0.16, "longest_run": "Our DFT code, BLYP single point (8 atoms, 432 k-points, spin-polarised, light settings): 17 s on 4 vCPUs (Intel Xeon)"}, {"method": "PBE", "program": "VASP 6.6.1", "values": {"magnetic order": "none", "net spin moment": 0.0, "spin moment of Ni": 0.0, "spin moment of V": 0.0}, "volume_above_measured_percent": 0.0}, {"method": "PBE", "program": "our DFT code", "values": {"magnetic order": "none", "net spin moment": 0.0, "spin moment of Ni": 0.0, "spin moment of V": 0.0}, "volume_above_measured_percent": -0.1, "vCPU_hours": 0.13, "longest_run": "Our DFT code, PBE single point (8 atoms, 432 k-points, spin-polarised, light settings): 12 s on 4 vCPUs (Intel Xeon)"}, {"method": "PBEsol", "program": "our DFT code", "values": {"magnetic order": "none", "net spin moment": 0.0, "spin moment of Ni": 0.0, "spin moment of V": 0.0}, "volume_above_measured_percent": -4.2, "vCPU_hours": 0.17, "longest_run": "Our DFT code, PBEsol single point (8 atoms, 432 k-points, spin-polarised, light settings): 15 s on 4 vCPUs (Intel Xeon)"}, {"method": "PBEsol", "program": "VASP 6.6.1", "values": {"magnetic order": "none", "net spin moment": 0.0, "spin moment of Ni": 0.0, "spin moment of V": 0.0}, "volume_above_measured_percent": -4.0}, {"method": "revPBE", "program": "our DFT code", "values": {"magnetic order": "none", "net spin moment": 0.0, "spin moment of Ni": 0.0, "spin moment of V": 0.0}, "volume_above_measured_percent": 1.7, "vCPU_hours": 0.18, "longest_run": "Our DFT code, revPBE single point (8 atoms, 432 k-points, spin-polarised, light settings): 20 s on 4 vCPUs (Intel Xeon)"}, {"method": "RPBE", "program": "our DFT code", "values": {"magnetic order": "none", "net spin moment": 0.0, "spin moment of Ni": 0.0, "spin moment of V": 0.0}, "volume_above_measured_percent": 2.5, "vCPU_hours": 0.18, "longest_run": "Our DFT code, RPBE single point (8 atoms, 432 k-points, spin-polarised, light settings): 18 s on 4 vCPUs (Intel Xeon)"}], "GGAs with dispersion forces": [{"method": "BEEF-vdW", "program": "VASP 6.6.1", "values": {"magnetic order": "none", "net spin moment": 0.0, "spin moment of Ni": 0.0, "spin moment of V": 0.0}, "volume_above_measured_percent": 1.3}, {"method": "optB86b-vdW", "program": "VASP 6.6.1", "values": {"magnetic order": "none", "net spin moment": 0.0, "spin moment of Ni": 0.0, "spin moment of V": 0.0}, "volume_above_measured_percent": -2.3}, {"method": "optB88-vdW", "program": "VASP 6.6.1", "values": {"magnetic order": "none", "net spin moment": 0.0, "spin moment of Ni": 0.0, "spin moment of V": 0.0}, "volume_above_measured_percent": -0.6}, {"method": "PBE+D3", "program": "our DFT code", "values": {"magnetic order": "none", "net spin moment": 0.0, "spin moment of Ni": 0.0, "spin moment of V": 0.0}, "volume_above_measured_percent": -3.7, "vCPU_hours": 0.16, "longest_run": "Our DFT code, PBE+D3 single point (8 atoms, 432 k-points, spin-polarised, light settings): 17 s on 4 vCPUs (Intel Xeon)"}, {"method": "rev-vdW-DF2", "program": "VASP 6.6.1", "values": {"magnetic order": "none", "net spin moment": 0.0, "spin moment of Ni": 0.0, "spin moment of V": 0.0}, "volume_above_measured_percent": -1.9}, {"method": "revPBE+D3", "program": "our DFT code", "values": {"magnetic order": "none", "net spin moment": 0.0, "spin moment of Ni": 0.0, "spin moment of V": 0.0}, "volume_above_measured_percent": -5.3, "vCPU_hours": 0.16, "longest_run": "Our DFT code, revPBE+D3 single point (8 atoms, 432 k-points, spin-polarised, light settings): 15 s on 4 vCPUs (Intel Xeon)"}, {"method": "rVV10", "program": "VASP 6.6.1", "values": {"magnetic order": "none", "net spin moment": 0.0, "spin moment of Ni": 0.0, "spin moment of V": 0.0}, "volume_above_measured_percent": 1.2}, {"method": "vdW-DF-cx", "program": "VASP 6.6.1", "values": {"magnetic order": "none", "net spin moment": 0.0, "spin moment of Ni": 0.0, "spin moment of V": 0.0}, "volume_above_measured_percent": -3.5}, {"method": "vdW-DF2", "program": "VASP 6.6.1", "values": {"magnetic order": "none", "net spin moment": 0.0, "spin moment of Ni": 0.0, "spin moment of V": 0.0}, "volume_above_measured_percent": 7.0}, {"method": "vdW-DF3-opt2", "program": "VASP 6.6.1", "values": {"magnetic order": "none", "net spin moment": 0.0, "spin moment of Ni": 0.0, "spin moment of V": 0.0}, "volume_above_measured_percent": -2.3}], "meta-GGAs": [{"method": "LAK", "program": "VASP 6.6.1", "values": {"magnetic order": "none", "net spin moment": 0.0, "spin moment of Ni": 0.0, "spin moment of V": 0.0}, "volume_above_measured_percent": 0.9}, {"method": "MS2", "program": "VASP 6.6.1", "values": {"magnetic order": "none", "net spin moment": 0.0, "spin moment of Ni": 0.0, "spin moment of V": 0.0}, "volume_above_measured_percent": -3.8}, {"method": "OFR2", "program": "VASP 6.6.1", "values": {"magnetic order": "none", "net spin moment": 0.0, "spin moment of Ni": 0.0, "spin moment of V": 0.0}, "volume_above_measured_percent": -4.1}, {"method": "revTPSS", "program": "VASP 6.6.1", "values": {"magnetic order": "none", "net spin moment": 0.0, "spin moment of Ni": 0.0, "spin moment of V": 0.0}, "volume_above_measured_percent": -4.2}, {"method": "r²SCAN", "program": "our DFT code", "values": {"magnetic order": "none", "net spin moment": 0.0, "spin moment of Ni": 0.0, "spin moment of V": 0.0}, "volume_above_measured_percent": -3.3, "vCPU_hours": 0.38, "longest_run": "Our DFT code, r²SCAN single point (8 atoms, 432 k-points, spin-polarised, light settings): 27 s on 4 vCPUs (Intel Xeon)"}, {"method": "r²SCAN", "program": "VASP 6.6.1", "values": {"magnetic order": "none", "net spin moment": 0.0, "spin moment of Ni": 0.0, "spin moment of V": 0.0}, "volume_above_measured_percent": -3.4}, {"method": "r²SCAN", "program": "ABINIT 10.8.3", "values": {"magnetic order": "none", "net spin moment": 0.0, "spin moment of Ni": 0.0, "spin moment of V": 0.0}, "volume_above_measured_percent": -2.8}, {"method": "r²SCAN+D3", "program": "our DFT code", "values": {"magnetic order": "none", "net spin moment": 0.0, "spin moment of Ni": 0.0, "spin moment of V": 0.0}, "volume_above_measured_percent": -4.9, "vCPU_hours": 0.22, "longest_run": "Our DFT code, r²SCAN+D3 single point (8 atoms, 432 k-points, spin-polarised, light settings): 26 s on 4 vCPUs (Intel Xeon)"}, {"method": "r²SCAN+D4", "program": "our DFT code", "values": {"magnetic order": "none", "net spin moment": 0.0, "spin moment of Ni": 0.0, "spin moment of V": 0.0}, "volume_above_measured_percent": -4.2, "vCPU_hours": 0.36, "longest_run": "Our DFT code, r²SCAN+D4 single point (8 atoms, 432 k-points, spin-polarised, light settings): 27 s on 4 vCPUs (Intel Xeon)"}, {"method": "r²SCAN+rVV10", "program": "our DFT code", "values": {"magnetic order": "none", "net spin moment": 0.0, "spin moment of Ni": 0.0, "spin moment of V": 0.0}, "volume_above_measured_percent": -4.2, "vCPU_hours": 0.28, "longest_run": "Our DFT code, r²SCAN+rVV10 single point (8 atoms, 432 k-points, spin-polarised, light settings): 29 s on 4 vCPUs (Intel Xeon)"}, {"method": "r²SCAN-L", "program": "VASP 6.6.1", "values": {"magnetic order": "none", "net spin moment": 0.0, "spin moment of Ni": 0.0, "spin moment of V": 0.0}, "volume_above_measured_percent": -1.8}], "hybrid functionals": [{"method": "B3LYP", "program": "our DFT code", "qualified_as": {"magnetic order": "its energy against the other sort of order wasn't established"}, "values": {"magnetic order": "ferromagnetic", "net spin moment": 0.27, "spin moment of Ni": 0.07, "spin moment of V": 0.41}, "volume_above_measured_percent": 0.5, "vCPU_hours": 3.4, "longest_run": "Our DFT code, B3LYP relaxation (4 atoms, 8×8×8 k-mesh, spin-polarised, 5 steps): 5.6 min on 16 vCPUs (Intel Xeon)"}, {"method": "HSE06", "program": "our DFT code", "qualified_as": {"magnetic order": "its energy against the other sort of order wasn't established"}, "values": {"magnetic order": "ferromagnetic", "net spin moment": 3.97, "spin moment of Ni": 0.91, "spin moment of V": 2.03}, "volume_above_measured_percent": 1.2, "vCPU_hours": 3.3, "longest_run": "Our DFT code, HSE06 relaxation (4 atoms, 8×8×8 k-mesh, spin-polarised, 5 steps): 5.9 min on 16 vCPUs (AMD EPYC)"}, {"method": "HSE06+D3", "program": "our DFT code", "qualified_as": {"magnetic order": "its energy against the other sort of order wasn't established"}, "values": {"magnetic order": "ferromagnetic", "net spin moment": 3.91, "spin moment of Ni": 0.89, "spin moment of V": 1.97}, "volume_above_measured_percent": -3.7, "vCPU_hours": 4.0, "longest_run": "Our DFT code, HSE06+D3 relaxation (4 atoms, 8×8×8 k-mesh, spin-polarised, 4 steps): 4.7 min on 16 vCPUs (AMD EPYC)"}, {"method": "HSEsol", "program": "our DFT code", "qualified_as": {"magnetic order": "its energy against the other sort of order wasn't established"}, "values": {"magnetic order": "ferromagnetic", "net spin moment": 0.73, "spin moment of Ni": 0.09, "spin moment of V": 0.87}, "volume_above_measured_percent": -5.2, "vCPU_hours": 4.0, "longest_run": "Our DFT code, HSEsol single point (4 atoms, 8×8×8 k-mesh, spin-polarised): 4.9 min on 16 vCPUs (Intel Xeon)"}, {"method": "PBE0", "program": "our DFT code", "qualified_as": {"magnetic order": "its energy against the other sort of order wasn't established"}, "values": {"magnetic order": "ferromagnetic", "net spin moment": 0.27, "spin moment of Ni": 0.11, "spin moment of V": 0.49}, "volume_above_measured_percent": -3.2, "vCPU_hours": 3.7, "longest_run": "Our DFT code, PBE0 relaxation (4 atoms, 8×8×8 k-mesh, spin-polarised, 3 steps): 4.3 min on 16 vCPUs (AMD EPYC)"}, {"method": "r²SCAN0", "program": "our DFT code", "qualified_as": {"magnetic order": "its energy against the other sort of order wasn't established"}, "values": {"magnetic order": "ferromagnetic", "net spin moment": 4.0, "spin moment of Ni": 1.08, "spin moment of V": 1.94}, "volume_above_measured_percent": 2.8, "vCPU_hours": 4.3, "longest_run": "Our DFT code, r²SCAN0 relaxation (4 atoms, 8×8×8 k-mesh, spin-polarised, 7 steps): 7.8 min on 16 vCPUs (AMD EPYC)"}, {"method": "r²SCANh", "program": "our DFT code", "qualified_as": {"magnetic order": "its energy against the other sort of order wasn't established"}, "values": {"magnetic order": "ferromagnetic", "net spin moment": 0.74, "spin moment of Ni": 0.06, "spin moment of V": 0.84}, "volume_above_measured_percent": -3.3, "vCPU_hours": 2.8, "longest_run": "Our DFT code, r²SCANh relaxation (4 atoms, 8×8×8 k-mesh, spin-polarised, 2 steps): 4.1 min on 16 vCPUs (AMD EPYC)"}]}, "without_a_value": [{"methods": ["PBE+U in our DFT code"], "why": "Our set-up doesn't run it: PBE+U's Hubbard U and elements' energies were fitted to oxides, and don't hold in an alloy."}, {"methods": ["SCAN in VASP"], "why": "Our set-up doesn't run it."}]}